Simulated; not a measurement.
{"formula": "Zr2CrPt9", "space_group": "P4/mmm", "property": "plasma frequency and Fermi velocity", "method": {"name": "r²SCAN", "program": "The DFT code and BoltzTraP2 26.3.1", "known_error": "In our tests on 28 metals, its plasma frequencies missed the measured ones by 13% in the median and were mostly too high, most of all in the magnets Fe and FeSn, at 1.7 and 2.6 times the measured."}, "notes": ["BoltzTraP2 interpolated the bands from 4608 irreducible k-points. The sums over the Fermi surface are at 300 K, without spin–orbit coupling. The plasma frequency is Drude's, unscreened. All electrons are taken to have one mean free path λ, which isn't calculated. Correlations that make electrons heavier are left out.", "These are the figures of the magnetic order that is given, and can change much with that order.", "The remaining notes are on the crystal's structure and ground state.", "r²SCAN puts the magnetic metals Cr, Fe and Co too low in energy beside many of their compounds, so one that has been made can seem unstable, most of all where that element is among its competing phases.", "r²SCAN can give a metal moments that are too large, or that the real one lacks, and can choose the wrong order."], "caution": "The crystal's structure or ground state is in some doubt; see the notes after the results.", "structure": {"cell": {"a": 3.987, "c": 11.954}, "sites": [["Zr", "2g", 0, 0, 0.3277], ["Cr", "1a", 0, 0, 0], ["Pt", "1c", 0.5, 0.5, 0], ["Pt", "2e", 0, 0.5, 0.5], ["Pt", "2h", 0.5, 0.5, 0.332], ["Pt", "4i", 0, 0.5, 0.1636]], "relaxed_in": "r²SCAN", "starting_structure": "a calculated one from the Alexandria database"}, "values": {"plasma_frequency_eV": 3.4, "rms_fermi_velocity_1e5_m_per_s": 3.22, "resistivity_times_mean_free_path_1e-16_ohm_m2": 16.2, "lowest_plasma_frequency_eV": 2.98, "highest_plasma_frequency_eV": 3.59, "resistivity_times_mean_free_path_along_best_axis_1e-16_ohm_m2": 14.2, "resistivity_times_mean_free_path_along_worst_axis_1e-16_ohm_m2": 22.7, "spin_polarisation_of_current_percent": -1}, "ground_state": {"method": "r²SCAN", "program": "dft", "energy_above_hull_meV_per_atom": 8, "magnetic_order": "ferromagnetic", "kind_of_order_is_decided_in_this_method": false}, "notes_on_the_results": {"notes": ["The plasma frequency is 3.59 eV in the ab plane and 2.98 along c, with a root mean square of 3.40.", "The resistivity times λ is 14.2 × 10⁻¹⁶ Ω m² in the ab plane and 22.7 along c, with a harmonic mean of 16.2.", "The mean plasma frequency is 2.39 eV for the majority spin and 2.42 eV for the minority spin, which add in squares. In these sums the two spins have 0.48 and 0.20 states per eV and atom, with root-mean-square velocities of 2.69 and 4.24 × 10⁵ m/s. With one relaxation time, the current's spin polarisation is 1%, in favour of the minority spin.", "The remaining notes are on the crystal's structure and ground state.", "The magnetic order is undecided, since the lowest states are too close to rank with confidence."]}, "run_times": {"this_property": ["r²SCAN single point with band energies, 27 runs (12 atoms, 648 k-points, spin-polarised): from 23 s (bands at 50 k-points) to 2.2 min (bands at 320 k-points) on 16 vCPUs, summing to 24 min.", "BoltzTraP2, band interpolation and Boltzmann transport, 5 runs (12 atoms): from 7 s (19 bands, 50 irreducible k-points) to 35 s (21 bands, 1,734 irreducible k-points) on 4 vCPUs (Intel Xeon), summing to 76 s.", "BoltzTraP2, band interpolation and Boltzmann transport (12 atoms, 21 bands, 4,608 irreducible k-points): 1.8 min on 32 vCPUs (Intel Xeon).", "Together these used 7.3 vCPU-hours."]}}